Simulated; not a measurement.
{"material": "amorphous Si₅₉Al₄₁ oxynitride with 54% N", "family": "silicate glasses and oxynitrides", "design": {"base": "Si", "second": "Al", "second_percent": 41, "third": null, "third_percent": 0, "fourth": null, "fourth_percent": 0, "nitrogen": 54}, "nominal_atomic_percent": {"Al": 16.99, "N": 31.62, "O": 26.94, "Si": 24.45}, "method": "One cell of this glass, which learned potentials quenched from the melt and DFT then relaxed. One cell's values scatter about the glass's. Springs kept the hot anions from pairing. So fast a quench leaves more disorder than a real glass has, and the composition may really crystallise or unmix. VASP then calculated the cells in r²SCAN+rVV10 at one k-point, without spin. A cell counts as relaxed if no force is over 0.15 eV/Å. A learned potential proposes how the ions follow a strain or a field, and directions in which it slides are pinned. That can leave one cell's modulus a fifth too high. The moduli are Voigt's averages, an upper bound. Neighbours are counted within 1.32 times the cation's usual distance to its three nearest anions, and their means are over the cations. The mean bond length averages each kind of bond's median. The formation energy is from the elements' crystals and molecules, whose runs had their own cutoff and k-meshes, with no correction. The electrons' responses are plain r²SCAN's. The spectrum is of independent electrons on a finer mesh, with the empty bands raised by HSE06's shift. Tauc's line is fitted where α is 30,000 to 200,000 per cm, and no gap is given where it ends well below the cells' lowest transitions. The index is at 633 nm, from ε∞ in a finite field, with that spectrum's dispersion.", "check_against_measurements": {"summary": "Against measurements on dense films and bulk glasses of oxides and oxynitrides, this method's mean error, and its root-mean-square error in a change, were: density 1% low and 5% (45 cases); Young's modulus 18% low and 21% (29 cases); index 1% high and 3% (34 cases); dielectric constant κ 3% low and 37% (76 cases); Tauc gap 13% low and 23% (31 cases, and 1 with no value). Over amorphous materials of all sorts, they were 1% high and 2% for 50 bond lengths, and 1% high and 13% for 53 coordination numbers. No formation energy or thermal conductivity was compared.", "properties": {"density": {"bar": "met", "least_change_taken_as_resolved": "12%"}, "Young's modulus": {"bar": "missed, with an error in a change of 21% (23% among films), against a bar of 11% and 64% for predicting no change", "least_change_taken_as_resolved": "26%"}, "refractive index": {"bar": "missed, with an error in a change of 4.1% among films, against a bar of 3.5% and 19% for predicting no change", "least_change_taken_as_resolved": "7%"}, "dielectric constant κ": {"bar": "missed, with an error in a change of 37% (45% among films), against a bar of 15% and 90% for predicting no change", "least_change_taken_as_resolved": "45%"}, "Tauc gap": {"bar": "missed, with an error in a change of 23%, against a bar of 9% and 39% for predicting no change", "least_change_taken_as_resolved": "26%"}, "mean bond length": {"bar": "missed, with an error in a change of 2.7% among films, against a bar of 2% and 22% for predicting no change", "least_change_taken_as_resolved": "4%"}, "mean coordination number": {"bar": "missed, with an error in a change of 13% (15% among films), against a bar of 10% and 69% for predicting no change", "least_change_taken_as_resolved": "17%"}}}, "atoms_in_the_cell": {"Al": 16, "N": 30, "O": 25, "Si": 23}, "density_g_per_cm3": 3.04, "youngs_modulus_gpa": 204.222, "mean_coordination": 4.179, "mean_bond_length_angstrom": 1.769, "formation_energy_ev_per_atom": -2.006, "bulk_modulus_gpa": 144.659, "shear_modulus_gpa": 80.739, "failures": [], "structure_from_the_learned_potential": {"cubic_cell_side_angstrom": 10.139, "positions_angstrom": {"Al": [[5.068, 9.485, 6.827], [6.053, 4.216, 0.083], [1.838, 4.912, 4.638], [0.292, 7.642, 9.503], [4.951, 0.286, 1.73], [0.463, 3.881, 2.587], [4.576, 9.512, 9.383], [2.626, 1.833, 1.145], [9.814, 0.432, 9.332], [7.27, 8.729, 9.369], [1.833, 6.922, 2.733], [0.469, 9.979, 2.375], [1.862, 6.069, 7.729], [4.146, 2.186, 8.312], [9.332, 3.266, 0.122], [9.542, 6.884, 3.552]], "N": [[9.741, 7.562, 5.293], [8.746, 5.188, 6.724], [2.075, 8.668, 6.188], [0.783, 8.427, 3.28], [3.2, 5.821, 1.987], [5.56, 2.5, 4.436], [5.276, 5.268, 8.895], [0.71, 0.478, 4.978], [1.714, 7.605, 0.943], [5.736, 4.428, 2.191], [6.462, 0.33, 6.246], [4.202, 2.016, 2.012], [6.995, 7.061, 10.091], [8.147, 6.33, 2.407], [4.233, 3.432, 6.933], [5.593, 8.355, 8.277], [6.189, 10.089, 0.07], [0.848, 0.693, 7.845], [1.132, 3.244, 0.992], [2.347, 5.423, 9.368], [8.531, 1.665, 9.792], [6.794, 1.838, 1.911], [3.445, 10.094, 0.625], [0.651, 5.544, 3.312], [4.688, 8.366, 5.436], [3.63, 4.403, 4.319], [5.54, 6.538, 3.554], [3.812, 0.343, 7.847], [1.958, 8.572, 8.837], [0.244, 3.796, 8.733]], "O": [[3.51, 6.289, 6.924], [0.245, 6.886, 7.835], [3.072, 1.79, 5.139], [1.174, 3.139, 4.071], [5.29, 9.234, 2.914], [1.783, 1.035, 2.694], [4.234, 7.379, 0.015], [9.829, 2.653, 6.322], [7.162, 3.023, 6.454], [7.844, 4.494, 0.255], [5.801, 2.553, 9.546], [8.027, 1.662, 4.366], [9.003, 0.37, 2.381], [2.571, 6.731, 4.518], [9.052, 3.085, 2.282], [9.074, 8.938, 9.372], [7.239, 8.504, 4.584], [5.993, 5.434, 6.331], [1.277, 4.85, 6.439], [0.833, 0.009, 0.59], [7.522, 4.724, 4.382], [8.911, 10.136, 6.456], [9.646, 6.34, 0.191], [7.906, 7.92, 7.073], [2.902, 2.66, 9.49]], "Si": [[10.129, 1.059, 6.425], [8.171, 6.13, 0.712], [4.364, 5.341, 3.057], [5.678, 8.188, 4.059], [2.15, 9.108, 0.287], [10.041, 4.056, 7.113], [3.292, 7.551, 5.709], [1.754, 1.609, 4.233], [6.782, 1.801, 5.41], [7.655, 9.225, 6.007], [0.784, 8.806, 4.981], [4.75, 5.021, 7.294], [8.271, 1.723, 2.765], [5.519, 2.717, 2.696], [2.155, 9.734, 7.619], [9.154, 6.88, 6.718], [6.858, 5.546, 3.137], [1.694, 3.861, 9.642], [2.934, 6.448, 0.466], [6.927, 1.469, 0.169], [7.332, 4.57, 5.986], [5.549, 6.923, 9.24], [4.133, 3.06, 5.213]]}}, "structure_relaxed_by_dft": {"cubic_cell_side_angstrom": 10.12, "positions_angstrom": {"Al": [[5.059, 9.473, 6.814], [6.034, 4.205, 0.099], [1.831, 4.9, 4.629], [0.289, 7.635, 9.49], [4.947, 0.301, 1.708], [0.454, 3.871, 2.586], [4.557, 9.458, 9.372], [2.621, 1.822, 1.136], [9.793, 0.435, 9.312], [7.252, 8.717, 9.348], [1.834, 6.906, 2.731], [0.462, 9.953, 2.367], [1.859, 6.083, 7.709], [4.158, 2.174, 8.315], [9.311, 3.259, 0.13], [9.525, 6.876, 3.541]], "N": [[9.715, 7.543, 5.287], [8.727, 5.181, 6.728], [2.059, 8.636, 6.185], [0.779, 8.407, 3.278], [3.203, 5.814, 1.975], [5.556, 2.497, 4.433], [5.256, 5.255, 8.891], [0.719, 0.474, 4.973], [1.711, 7.592, 0.945], [5.73, 4.421, 2.191], [6.458, 0.329, 6.231], [4.19, 2.021, 1.999], [6.985, 7.047, 10.069], [8.136, 6.326, 2.402], [4.223, 3.414, 6.924], [5.599, 8.343, 8.253], [6.164, 10.066, 0.068], [0.847, 0.694, 7.834], [1.13, 3.241, 0.992], [2.345, 5.419, 9.343], [8.508, 1.664, 9.768], [6.772, 1.823, 1.909], [3.432, 10.086, 0.614], [0.65, 5.532, 3.302], [4.67, 8.367, 5.419], [3.618, 4.389, 4.308], [5.531, 6.535, 3.549], [3.805, 0.334, 7.837], [1.954, 8.549, 8.821], [0.237, 3.786, 8.723]], "O": [[3.512, 6.276, 6.907], [0.241, 6.885, 7.823], [3.078, 1.775, 5.115], [1.172, 3.131, 4.064], [5.278, 9.226, 2.894], [1.773, 1.027, 2.679], [4.224, 7.393, 10.116], [9.817, 2.656, 6.305], [7.158, 3.013, 6.455], [7.826, 4.482, 0.262], [5.776, 2.544, 9.524], [8.025, 1.657, 4.362], [8.975, 0.348, 2.375], [2.576, 6.718, 4.492], [9.035, 3.066, 2.268], [9.051, 8.924, 9.348], [7.229, 8.492, 4.567], [5.98, 5.427, 6.328], [1.277, 4.854, 6.427], [0.82, 0.005, 0.585], [7.513, 4.723, 4.381], [8.905, 10.113, 6.442], [9.636, 6.323, 0.188], [7.883, 7.906, 7.067], [2.899, 2.658, 9.474]], "Si": [[10.118, 1.062, 6.414], [8.159, 6.119, 0.709], [4.355, 5.336, 3.059], [5.664, 8.185, 4.047], [2.142, 9.095, 0.29], [10.023, 4.056, 7.106], [3.285, 7.535, 5.689], [1.752, 1.6, 4.218], [6.778, 1.795, 5.405], [7.648, 9.206, 5.993], [0.772, 8.785, 4.975], [4.738, 5.002, 7.291], [8.249, 1.707, 2.757], [5.501, 2.708, 2.697], [2.153, 9.72, 7.609], [9.131, 6.87, 6.71], [6.85, 5.541, 3.133], [1.691, 3.857, 9.624], [2.933, 6.443, 0.458], [6.91, 1.46, 0.162], [7.32, 4.563, 5.985], [5.546, 6.91, 9.211], [4.127, 3.053, 5.207]]}}, "run_times": ["melt and quench on the learned potential PET-MAD-S 1.6 (with VASP's single points, to correct its pressure), 6 runs (94 to 99 atoms): 6,907 to 8,104 s each on 4 vCPUs (AMD EPYC).", "r²SCAN+rVV10 relaxation in VASP, 6 runs (94 to 99 atoms): 170 to 372 s each on 16 vCPUs (AMD EPYC, Intel Xeon).", "r²SCAN response to a field in VASP, 4 runs (99 atoms): 734 to 982 s each on 16 vCPUs (AMD EPYC).", "r²SCAN+rVV10 force constants in VASP, 4 runs (99 atoms): 424 to 783 s each on 16 vCPUs (AMD EPYC).", "r²SCAN+rVV10 elastic constants in VASP, 6 runs (94 to 99 atoms): 501 to 1,068 s each on 16 vCPUs (AMD EPYC, Intel Xeon).", "HSE06 levels in VASP, 4 runs (99 atoms): 110 to 130 s each on 16 vCPUs (AMD EPYC).", "r²SCAN optical spectrum in VASP, 4 runs (99 atoms): 496 to 602 s each on 16 vCPUs (AMD EPYC)."]}